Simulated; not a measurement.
{"formula": "Cu2AgGa8", "space_group": "C2/m", "property": "optical response and colour of a metal", "method": {"name": "r²SCAN", "program": "dft", "known_error": "In our tests on 21 metals, its reflectance near 633 nm missed the measured one by 4 percentage points in the median, but by 19 to 28 in copper, TiN and AuAl₂, and in an earlier test by 38 in VN."}, "notes": ["The spectrum is that of independent particles, without local fields or spin–orbit coupling. The free electrons' damping isn't calculated, but taken as 0.1 eV. The transitions between bands are smeared by 0.1 eV, and their lifetimes, which would smooth peaks and dips, are left out.", "A reflectance is a flat surface's at normal incidence, and the colour is that of its mirror reflection in daylight. They and ε are means over polarisations. The film is free-standing and has that mean ε, and the sunlight is AM1.5G. The sphere is far smaller than the wavelength, and a value for a range is a mean over photon energy.", "The lowest plasmon is taken as the first energy at which ε₁ rises through zero with an ε₂ under 2, or under 5 if that zero is sharp. The strongest peak of energy loss can lie far higher. Over 8 eV ε₁ often grazes zero, so the plasmon can be many eV wide, and another zero could have counted. Its energy hasn't been tested against measurement."], "structure": {"cell": {"a": 11.159, "b": 7.176, "c": 4.911, "beta": 103.04}, "sites": [["Cu", "4i", 0.2248, 0, 0.3027], ["Ag", "2a", 0, 0, 0], ["Ga", "4i", 0.1974, 0, 0.7849], ["Ga", "4i", 0.4151, 0, 0.1395], ["Ga", "8j", 0.1069, 0.2812, 0.3981]], "relaxed_in": "r²SCAN", "starting_structure": "a calculated one from the Alexandria database"}, "values": {"unscreened_plasma_energy_of_free_electrons_eV": 6.15, "least_unscreened_plasma_energy_over_polarisations_eV": 5.82, "polarisation_of_plasmon_and_onset": "in the direction in which the crystal conducts best", "lowest_plasmon_eV": 13.3, "interband_onset_eV": null, "reflectance_percent": {"450 nm": 79, "550 nm": 79, "633 nm": 79, "650 nm": 79}, "permittivity_at_633_nm": {"ε1": -28, "ε2": 29}, "interband_ε2": {"0.5 eV": 187, "0.75 eV": 117, "1 eV": 72, "1.25 eV": 51, "1.5 eV": 41, "2 eV": 28, "3 eV": 11, "5 eV": 3.9}, "plasmonic_quality_−ε1/ε2_at_633_nm": 0.94, "colour_CIELAB": {"L*": 91, "a*": 0, "b*": 0, "C*": 0}, "sunlight_absorbed_by_an_opaque_piece_percent": 19, "daylight_through_a_10_nm_film_percent": 12, "width_of_hyperbolic_range_eV": 0.0, "absorption_of_a_small_sphere_in_water_um2_per_um3": {"400 to 700 nm": 7.0, "700 to 1350 nm": 1.9}, "mean_interband_ε2_from_800_to_2500_nm": 85}, "ground_state": {"method": "r²SCAN", "program": "dft", "energy_above_hull_meV_per_atom": 144, "magnetic_order": "none"}, "notes_on_the_results": {"notes": ["The free electrons' plasma energy is 6.15 eV (6.7 at 35° from c, 5.9 at 48° from a and 5.8 along b). The plasmon is given for light polarised in the direction in which the crystal conducts best. With the transitions between bands, the lowest plasmon lies at 13.30 eV, where that polarisation's ε₁ rises through zero and ε₂, with the free electrons' part, is 0.37.", "For light polarised in the direction in which the crystal conducts best, the ε₂ of the transitions between bands is already over 1 at 0.3 eV, the lowest energy that is looked at, so no onset is given. A clear window, in which it stays under 1 just above the plasmon, is looked for only where the plasmon lies under 5 eV.", "At 633 nm, by axis, ε is −34 + 25i at 27° from c, −32 + 25i along b and −17 + 38i at 40° from a. Depending on the polarisation, the reflectance runs from 72 to 83%, a contrast of 11 points.", "The absorption of a small sphere of it in water has no strong, clear peak between 0.5 and 5 eV, but rises to 97 μm² per μm³ by 5 eV. The sphere's plasmon needs ε₁ near −3.5 and a small ε₂."]}, "run_times": {"this_property": ["r²SCAN single point with independent-particle optics (11 atoms, 324 k-points, 139 bands, k·p interpolation between the k-points): 72 s on 16 vCPUs (Intel Xeon)."]}}